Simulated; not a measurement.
{"material": "amorphous Al₆₅Ca₁₉B₁₆ oxynitride with 5% N", "nominal_atomic_percent": {"Al": 27.42, "B": 6.75, "Ca": 8.01, "N": 2.89, "O": 54.93}, "how_its_cells_were_made": "The learned potential PET-MAD-S 1.6 cooled 6 melts of about 102 atoms (starting temperature 3300 to 3900 K) at 91 to 110 K/ps, with its pressure corrected to DFT's, to 45% of their starting temperature, and then to 300 K in a few ps. VASP, in r²SCAN+rVV10 without spin, then relaxed each glass's atoms and volume at 0 K. Springs kept the hot anions from pairing. So fast a quench leaves more disorder than a real glass has, and the composition may really crystallise or unmix.", "cell": "Number 1 of 6. One cell's values scatter about the glass's.", "atoms_in_the_cell": {"Al": 28, "B": 7, "Ca": 8, "N": 3, "O": 56}, "structure": {"method": "A learned potential's quench, last relaxed in r²SCAN+rVV10 by our DFT code.", "cubic_cell_side_angstrom": 10.673, "positions_angstrom": {"Al": [[6.21, 3.51, 4.41], [8.33, 5.78, 5.22], [6.37, 6.79, 9.88], [1.73, 7.3, 4.84], [6.34, 1.11, 5.37], [8.64, 0.13, 7.15], [1.23, 2.63, 0.16], [7.19, 0.38, 9.91], [9.91, 7.42, 3.11], [9.57, 2.33, 9.11], [4.67, 4.83, 0.98], [8.75, 2.93, 6.15], [0.59, 10.03, 6.24], [7.18, 8.02, 3.93], [0.46, 4.99, 9.24], [4.55, 1.92, 10.59], [4.59, 7.86, 3.36], [0.33, 7.61, 0.11], [4.69, 1.09, 7.98], [2.0, 4.95, 6.8], [8.19, 8.57, 0.88], [0.27, 7.65, 7.76], [6.94, 5.76, 2.25], [9.03, 1.75, 1.34], [8.55, 5.38, 8.14], [3.5, 3.73, 8.78], [9.06, 10.56, 4.2], [1.7, 1.71, 8.01]], "B": [[4.44, 3.95, 6.63], [9.55, 5.7, 0.91], [6.57, 2.94, 1.8], [2.79, 0.7, 0.93], [2.92, 6.83, 1.48], [4.87, 8.73, 8.38], [0.29, 1.77, 4.54]], "Ca": [[7.64, 8.16, 7.63], [0.57, 10.04, 2.57], [5.81, 0.14, 2.25], [3.63, 9.56, 6.2], [5.09, 6.37, 5.99], [3.0, 9.0, 10.3], [2.86, 3.98, 3.84], [9.76, 4.13, 3.09]], "N": [[0.09, 0.32, 4.78], [4.73, 4.13, 5.25], [3.71, 4.99, 7.42]], "O": [[4.44, 3.74, 10.32], [4.12, 9.9, 8.47], [7.32, 7.17, 5.51], [4.07, 0.26, 0.71], [1.26, 8.3, 6.3], [9.6, 4.08, 8.92], [10.18, 6.04, 10.34], [5.86, 6.06, 0.7], [5.82, 4.08, 2.22], [7.52, 4.75, 3.96], [1.32, 2.36, 3.91], [1.84, 0.28, 7.05], [10.37, 6.07, 1.94], [3.47, 7.78, 4.72], [2.72, 2.1, 0.99], [7.87, 2.81, 2.11], [9.14, 1.8, 7.47], [1.78, 4.06, 9.92], [7.27, 10.07, 0.7], [9.39, 6.86, 7.71], [1.83, 5.56, 5.16], [6.91, 5.86, 8.49], [5.91, 2.04, 1.06], [8.61, 4.63, 6.53], [5.72, 1.22, 9.41], [9.17, 0.5, 2.55], [8.87, 8.83, 3.93], [9.74, 6.19, 4.37], [0.79, 8.36, 9.28], [5.78, 6.61, 3.44], [5.3, 8.3, 7.17], [7.09, 2.66, 5.78], [9.84, 9.55, 7.14], [8.35, 5.16, 1.11], [0.89, 8.02, 3.5], [3.29, 5.52, 1.84], [3.67, 7.93, 1.88], [5.03, 7.96, 9.52], [1.06, 5.96, 7.93], [4.72, 2.88, 7.51], [5.78, 9.15, 3.74], [9.97, 8.54, 1.21], [7.86, 0.15, 5.51], [8.54, 1.54, 10.29], [7.83, 7.42, 2.29], [5.87, 1.77, 3.81], [3.22, 1.8, 9.02], [7.55, 10.31, 8.38], [0.54, 1.76, 9.38], [1.59, 3.28, 7.26], [5.09, 0.52, 6.37], [9.84, 2.61, 4.85], [1.74, 10.57, 0.85], [7.79, 7.77, 10.09], [1.94, 7.11, 0.6], [10.48, 2.75, 1.16]]}}, "density": {"method": "The volume that VASP's r²SCAN+rVV10 gave after the learned potential's quench.", "known_error": "It was 4% from the measured density (root mean square) in 45 oxide glasses and dense films.", "g_per_cm3": 2.85}, "thermal_conductivity": {"method": "Calculated by the harmonic theory of Allen and Feldman, in r²SCAN+rVV10 without spin, by our plane-wave PAW DFT code. That relaxed the cell's atoms again at its volume, to 0.003 eV/Å, and found its force constants by perturbation theory, at 500 eV and Γ. They were interpolated to 4×4×4 wavevectors, with the long-ranged forces of the Born charges. A mode's diffusivity sums its couplings to the others by the heat flux, and we gave that sum's delta function a Gaussian's standard deviation of 1.4 meV, which is four spacings of the lower half of the modes. The modes have Bose–Einstein statistics, and the structure is frozen at every temperature. Anharmonicity, the long free paths of sound waves, any electrons' heat and a film's interfaces are left out.", "known_error": "It usually reads low, and it failed its check on films. For about 55 bulk oxide glasses at room temperature, it gave a median 0.8 of the measured value, and 0.65 to 1.1 for eight in ten. About a quarter of those were measured as diffusivities, which we multiplied by our own heat capacities. For 19 oxide and nitride films the median was 0.8 too, but that range was 0.5 to 1.6, and it predicted the changes between one laboratory's films no better than assuming none. In–Zn and In–Ga–Zn oxides read 0.45 to 0.75, and no oxide of Hf or Zr could be checked. Other temperatures are nearly unchecked, and the cold values can be much lower still, as Si₃N₄'s was at 100 K.", "at_300_k_w_per_m_k": 1.09, "along_x_y_and_z_at_300_k_w_per_m_k": [1.04, 1.13, 1.1], "by_temperature_w_per_m_k": {"100 K": 0.497, "150 K": 0.73, "200 K": 0.893, "250 K": 1.01, "300 K": 1.09, "400 K": 1.2, "500 K": 1.26, "600 K": 1.3}}, "dielectric_response": {"method": "Perturbation theory in r²SCAN+rVV10 by our DFT code, on a shifted 2×2×2 mesh, with the ions' part from the harmonic modes at Γ. One soft mode can dominate that part in a cell.", "known_error": "These weren't themselves checked against measurements. In 356 oxide cells both constants were a median 2% above those of a method in VASP, whose static constant erred by about 25% against measured oxides. That one was 1.6 to 1.8 times too high for five of nine films with much La or Zr, and only 0.4 to 0.6 of the four highest measured constants, those of Nb₂O₅, SrTa₂O₆, LaLuO₃ and a bismuth borate.", "electronic_dielectric_constant": 2.78, "static_dielectric_constant": 8.86, "mean_born_charges_e": {"Al": 2.68, "B": 1.99, "Ca": 2.33, "N": -2.07, "O": -1.81}}, "run_times": ["r²SCAN+rVV10 relaxation, perturbation theory with a field and Allen–Feldman sums in our DFT code (102 atoms): 433 s on 16 vCPUs (AMD EPYC)."]}